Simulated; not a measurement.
{"formula": "Sr2MgPt3Ga4", "space_group": "P-4m2", "property": "plasma frequency and Fermi velocity", "method": {"name": "r²SCAN", "program": "The DFT code and BoltzTraP2 26.3.1", "known_error": "In our tests on 28 metals, its plasma frequencies missed the measured ones by 13% in the median and were mostly too high, most of all in the magnets Fe and FeSn, at 1.7 and 2.6 times the measured."}, "notes": ["BoltzTraP2 interpolated the bands from 654 irreducible k-points. The sums over the Fermi surface are at 300 K, without spin–orbit coupling. The plasma frequency is Drude's, unscreened. All electrons are taken to have one mean free path λ, which isn't calculated. Correlations that make electrons heavier are left out."], "structure": {"cell": {"a": 4.326, "c": 10.893}, "sites": [["Sr", "2g", 0, 0.5, 0.2592], ["Mg", "1a", 0, 0, 0], ["Pt", "1b", 0.5, 0.5, 0], ["Pt", "2g", 0, 0.5, 0.6253], ["Ga", "1c", 0.5, 0.5, 0.5], ["Ga", "1d", 0, 0, 0.5], ["Ga", "2g", 0, 0.5, 0.8584]], "relaxed_in": "r²SCAN", "starting_structure": "a calculated one from the Alexandria database"}, "values": {"plasma_frequency_eV": 4.59, "rms_fermi_velocity_1e5_m_per_s": 5.53, "resistivity_times_mean_free_path_1e-16_ohm_m2": 13.3, "lowest_plasma_frequency_eV": 3.17, "highest_plasma_frequency_eV": 5.16, "resistivity_times_mean_free_path_along_best_axis_1e-16_ohm_m2": 10.5, "resistivity_times_mean_free_path_along_worst_axis_1e-16_ohm_m2": 29.6}, "ground_state": {"method": "r²SCAN", "program": "dft", "energy_above_hull_meV_per_atom": 66, "magnetic_order": "none"}, "notes_on_the_results": {"notes": ["The plasma frequency is 5.16 eV in the ab plane and 3.17 along c, with a root mean square of 4.59. On their own k-mesh, these sums have 0.54 states per eV and atom at the Fermi level.", "The resistivity times λ is 10.5 × 10⁻¹⁶ Ω m² in the ab plane and 29.6 along c, with a harmonic mean of 13.3."]}, "run_times": {"this_property": ["r²SCAN single point with band energies (10 atoms, 256 k-points, bands at 50 k-points): 29 s on 4 vCPUs (AMD EPYC).", "r²SCAN single point with band energies, 6 runs (10 atoms, 256 k-points): from 10 s (bands at 105 k-points) to 38 s (bands at 320 k-points) on 16 vCPUs (AMD EPYC), summing to 2.8 min.", "BoltzTraP2, band interpolation and Boltzmann transport, 4 runs (10 atoms, 10 bands): from 8 s (105 irreducible k-points) to 9 s (654 irreducible k-points) on 4 vCPUs (AMD EPYC), summing to 34 s.", "Together these used 48 vCPU-minutes."]}}